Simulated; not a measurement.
{"formula": "Ra2B2O5", "space_group": "P-1", "property": "relaxed structure and formation energy", "method": {"name": "r²SCAN", "program": "dft", "known_error": "On oxides and halides in our tests, it missed measured formation enthalpies by 0.07 eV per atom and volumes by 1% on average."}, "notes": ["The values with spin–orbit coupling rest on a further run, with no atom moved. All the others leave it out.", "The hull is built from a list of measured and predicted phases of these elements, in the same method. Most of those were relaxed by a learned potential and then loosely by DFT, which in a few left the potential's cell as it was.", "A label such as Ra1 counts that element's sites, in the structure's order.", "The formation energy is relative to bcc Ra, α-rhombohedral B and O₂ molecules.", "Nearly all the compounds of Ra from which the hull is built are copies of like elements' compounds, so a missing competing phase is likelier than usual.", "Radium has no stable isotope, so this crystal is radioactive.", "The gap in r²SCAN is typically 20 to 30% too narrow, by our tests."], "caution": "Some of these results are doubtful; see the notes after them.", "values": {"formation_energy_eV_per_atom": -2.89, "energy_above_hull_meV_per_atom": 0, "cohesive_energy_eV_per_atom": 6.17, "band_gap_eV": 4.01, "gap_is_direct": false, "least_direct_gap_eV": 4.26, "density_g_per_cm3": 6.12, "volume_Å3_per_atom": 16.7, "magnetic_order": "none", "formation_energy_with_spin_orbit_eV_per_atom": -2.89, "band_gap_with_spin_orbit_eV": 4.0, "least_direct_gap_with_spin_orbit_eV": 4.25, "dimensions_of_bonding": 3, "is_polar": false, "nearest_neighbours_Å": {"B–O": 1.35, "Ra–O": 2.69}, "neighbours": {"Ra1": "8 O (6 at 2.69 to 2.92 and 2 at 3.41 to 3.59 Å) [1 more O at 3.76 Å]", "Ra2": "8 O at 2.73 to 3.07 Å [1 more O at 3.71 Å]", "B1 and B2": "3 O at 1.35 to 1.44 Å", "O1 and O2": "1 B at 1.36 Å and 3 Ra at 2.69 to 3.01 Å", "O3": "1 B at 1.35 Å and 4 Ra (3 at 2.76 to 2.92 and 1 at 3.59 Å)", "O4": "1 B at 1.35 Å and 4 Ra at 2.76 to 3.41 Å", "O5": "2 B at 1.43 and 1.44 Å (138° apart) and 2 Ra at 2.91 and 3.07 Å"}, "shortest_distances_of_other_pairs_Å": {"Ra–B": 3.19, "Ra–Ra": 3.77}, "lowest_mixture_of_other_formulas": [{"formula": "Ra3(BO3)2", "space_group": "R-3c", "share_of_atoms": 0.611, "formation_energy_eV_per_atom": -2.904, "structure_is_by_analogy": true}, {"formula": "RaB2O4", "space_group": "R-3c", "share_of_atoms": 0.389, "formation_energy_eV_per_atom": -2.853, "structure_is_by_analogy": true}], "energy_above_that_mixture_meV_per_atom": -6}, "structure": {"cell": {"a": 4.553, "b": 6.473, "c": 10.43, "alpha": 78.38, "beta": 88.46, "gamma": 86.89}, "sites": [["Ra", "2i", 0.22, 0.1871, 0.0707], ["Ra", "2i", 0.259, 0.7193, 0.5838], ["B", "2i", 0.3083, 0.6197, 0.2094], ["B", "2i", 0.332, 0.1421, 0.6899], ["O", "2i", 0.2015, 0.4258, 0.2546], ["O", "2i", 0.223, 0.1541, 0.5679], ["O", "2i", 0.2827, 0.7317, 0.0855], ["O", "2i", 0.2838, 0.9843, 0.7936], ["O", "2i", 0.472, 0.6936, 0.3055]], "relaxed_in": "r²SCAN", "before_relaxation": {"source": "a guess, made by putting other elements into another crystal's structure, with its cell estimated from like compounds, by learned potentials and a fit to DFT's volumes", "space_group": "P-1", "cell": {"a": 4.552, "b": 6.55, "c": 10.678, "alpha": 75.56, "beta": 89.1, "gamma": 88.47}, "sites": [["Ra", "2i", 0.2233, 0.2067, 0.0667], ["Ra", "2i", 0.2507, 0.7121, 0.5903], ["B", "2i", 0.3036, 0.6448, 0.2059], ["B", "2i", 0.3372, 0.1288, 0.6856], ["O", "2i", 0.1938, 0.4463, 0.2426], ["O", "2i", 0.2279, 0.1536, 0.5633], ["O", "2i", 0.2747, 0.7764, 0.0855], ["O", "2i", 0.2865, 0.9585, 0.7862], ["O", "2i", 0.4699, 0.7051, 0.3039]]}}, "notes_on_the_results": {"notes": ["DFT reaches this structure both by itself and after a learned potential has taken the relaxation's first steps. No distortion of lower symmetry was looked for, except any that an order of spins or orbitals brings, so the crystal may be unstable against one.", "Through its 8 O, Ra1 shares faces with 2 Ra, edges with 6 Ra and 1 B, and corners with 3 Ra and 6 B. Through its 8 O, Ra2 shares edges with 7 Ra and 3 B, and corners with 1 Ra and 4 B. Through its 3 O, each B shares edges with 2 Ra, and corners with 5 Ra and 1 B (B–O–B 138°).", "Another structure of this formula, one built by analogy with a form of Ba₂B₂O₅, in space group P2_1/c, lies 1 meV per atom below the crystal, which counts as a tie, and its volume is about 2% larger.", "No moments survive from a start with parallel spins.", "The band gap is indirect, from the zone-boundary point k = (0, 0.5, 0) to Γ. The least direct gap lies at Γ. Here k is in the reciprocal axes of the conventional cell."]}, "run_times": {"relaxation_and_ground_state": ["The learned potential PET-MAD, first guess at the structure, which DFT may not use (18 atoms): 14 s on 4 vCPUs (AMD EPYC).", "r²SCAN single point, 3 runs (18 atoms): from 8 s (120 k-points) to 12 s (32 k-points, spin-polarised) on 16 vCPUs (AMD EPYC), summing to 31 s.", "r²SCAN single point (18 atoms, 24 k-points): 20 s on 4 vCPUs (Intel Xeon).", "r²SCAN relaxation, 3 runs (18 atoms): from 8 s (32 k-points, 2 steps) to 54 s (36 k-points, 16 steps) on 16 vCPUs (AMD EPYC), summing to 87 s.", "r²SCAN single point with band energies, 2 runs (18 atoms, 32 k-points): 5 s (bands at 29 k-points) and 10 s (bands at 140 k-points) on 16 vCPUs (AMD EPYC).", "r²SCAN single point with band energies (18 atoms, 32 k-points, bands at 15 k-points): 33 s on 4 vCPUs (Intel Xeon).", "r²SCAN+SOC single point with band energies (18 atoms, 24 k-points, bands at 14 k-points): 37 s on 16 vCPUs (AMD EPYC).", "Together these used 50 vCPU-minutes."]}}